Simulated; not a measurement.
{"fragment": "MoF4", "formula": "MoF4", "covered_by": "Si*, 24 in the cell, or 17.7 a nm²", "face": "Mo₃Si(110)", "about": "Part of a network of reactions for the thermal atomic layer deposition of Mo3Si on itself. The slab was cut from the crystal at rev-vdW-DF2's lattice (a = 4.891 Å), and is 6.7 Å thick, with its lowest 44% of atoms held and Si outermost. In rev-vdW-DF2 it had the lowest surface energy of 15 endings of 5 low-index faces that aren't polar, each in its smallest cell, at chemical potentials midway between those of the film's equilibria with its two neighbouring solids. In rev-vdW-DF2's tests of this slab with Cl, CO and an adatom, a finer k-mesh than the energies' moved an energy of adsorption by up to 0.008 eV (0.5%), a wider cell (where the site was the same) by 0.005 eV (0.3%), and more held layers by 0.05 eV (3.1%), where the percentages are of those energies' mean size.", "method": "Plane-wave PAW DFT in our DFT code. rev-vdW-DF2 made the structures and vibrations, from starts that learned potentials proposed, and r²SCAN+rVV10, optB88-vdW and RPBE are single points on those structures. optB88-vdW is close kin to rev-vdW-DF2, so their agreement shows little. RPBE has no dispersion, so it binds large fragments too weakly, to the slab and to each other. A star marks what is adsorbed. Energies are electronic, with no zero-point energy unless they say so. PET-MAD ran with D3 dispersion. The slab is Mo48Si24, with its lowest 32 atoms held, in a cell of 1.35 nm² by 25 Å, with a dipole correction. Its k-mesh is 2×2 shifted for structures and 3×3 shifted for energies, which are extrapolated from a Gaussian smearing of 0.2 eV. Each energy had a search for lower electronic states. rev-vdW-DF2's also tested for a magnet, and the other methods have spin only where it found one. In a bond or a structure the slab's atoms are marked (s) and the layer's (l), and z is from the slab's highest atom under the layer alone. Atoms count as bonded within 1.22 times the sum of their covalent radii plus 0.1 Å, and hollows of different stacking aren't told apart. Wavenumbers are with the slab held still, so by the reduced mass the stretch of a bond to one of its atoms is too low, by up to about half where that atom is much the lighter. The layer is held still too, so the stretch of a heavy atom's bond to one of its light atoms can be several times too low. The layer serves as the surface. Its atoms stay near their places in the lowest arrangement found in which all touch the slab, and none of the slab's moves by over about 1.8 Å. Each energy is taken against that layer alone. Whatever the equation names is added to the whole layer. Whether such a layer would form, or last at a process's temperature, isn't tested here.", "the_layer_alone_in_rev-vdW-DF2": {"copies_by_their_bonds": {"Si to 1 Si": 7, "Si to 3 Mo and 2 Si": 5, "Si to 2 Mo and 2 Si": 4, "Si to 1 Mo": 3, "Si to 2 Mo and 1 Si": 2, "Si to 3 Mo and 1 Si": 2, "Si to 3 Mo and 3 Si": 1}, "contacts_of_bonding_length_between_copies": {"Si–Si": 40}}, "known_errors": ["Against 9 binding energies of H, O and small molecules on Ru, Rh and Ir, derived from measurements, the mean absolute error was 0.33 eV (29% of the mean size) in rev-vdW-DF2, 0.49 (43%) in r²SCAN+rVV10, 0.33 (29%) in optB88-vdW and 0.29 (25%) in RPBE. In rev-vdW-DF2, all of them were too strong. RPBE's error is mostly that of NH₃ and two alkanes, which it binds too weakly or not at all. In rev-vdW-DF2, 7 differences between them of over 0.2 eV (0.61 on average) were 25% off, and 100% had the right sign. So rev-vdW-DF2 missed our pass mark (0.2 eV and 25%, with differences under 50% off and 85% right in sign). Trends between faces are barely tested. No measured case had a halogen, a precursor or a large ligand, or was on Mo or a compound.", "In all 26 whole reactions that were checked against tabulated enthalpies (of metal halides, carbonyls and RuO₄), all four methods put the way from the gaseous precursor to the film too far uphill, by a mean 1.6 to 1.9 eV a molecule (47% to 57% of the mean size). Their spread doesn't show this error, and how it's shared among the steps is unknown.", "That check is of clean faces. Among spectators only two values were checked, water's binding among O on Ru and CO's barrier to burning among O on Rh (with 0.44 of a layer, against the measured 0.5), and the mean absolute error was 0.18 eV (20% of the mean size) in rev-vdW-DF2, 0.33 (37%) in r²SCAN+rVV10, 0.18 (21%) in optB88-vdW and 0.27 (30%) in RPBE. These are too few for a pass.", "A lower arrangement may exist. A fragment that is no step's reactant has seldom had such a start.", "Of 161 random states and tops on covered faces, a search twice as long from another seed found one lower by over 0.1 eV for 29 (18%), by 1.12 eV at most, and only a higher one for 25. It found one for 1 of the 2 that had none.", "In 14 random cases with no spin in the narrower cells, VASP's r²SCAN+rVV10 gave the saddles' heights over their two ends within 0.008 eV of this program's on average (1.0% of their mean size), and 0.04 eV at worst."], "search": "The learned potential PET-MAD relaxed 112 starts, and then 96 changes to the lowest. Another learned potential relaxed the lowest again, with more starts. DFT relaxed 4 of the proposed structures.", "reaction": "MoF4(g) → MoF4*", "its_energy_eV": {"covered": {"rev-vdW-DF2": -2.0, "r²SCAN+rVV10": -2.02, "optB88-vdW": -2.08, "RPBE": -0.85, "range": "1.23 eV, 71% of their mean size (0.08 eV without RPBE)", "signs": "agree"}, "clean": {"rev-vdW-DF2": -3.41, "r²SCAN+rVV10": -3.32, "optB88-vdW": -3.36, "RPBE": -2.08}}, "rise_from_the_clean_face_eV": {"rev-vdW-DF2": 1.41, "r²SCAN+rVV10": 1.3, "optB88-vdW": 1.28, "RPBE": 1.23, "range": "0.18 eV, 14% of their mean size (0.13 eV without RPBE)", "signs": "agree"}, "in_rev-vdW-DF2": {"bonded": "Mo to 2 Si; F to 1 Si", "bonded_on_the_clean_face": "Mo to 3 Mo and 3 Si; F to 1 Si (×3)", "bonds_to_the_slab_Å": {"Mo1–Si(l)": [2.51, 2.52], "F5–Si(l)": [1.7]}, "own_bonds_Å": {"Mo1–F2": 1.91, "Mo1–F3": 1.89, "Mo1–F4": 1.89, "Mo1–F5": 2.29}, "bader_charge_e": -0.98, "bader_charges_e": {"Mo1": 1.74, "F2": -0.65, "F3": -0.61, "F4": -0.61, "F5": -0.86}, "work_function_eV": {"the_layer_alone": 4.65, "with_it": 5.03}, "structure_Å": "Mo1 0.00 0.00 4.25; F2 1.57 -1.08 4.12; F3 -0.61 1.48 5.26; F4 -1.11 -1.31 5.05; F5 1.64 1.54 3.80; Si(l) -0.57 -1.08 2.06; Si(l) -1.41 1.18 2.53; Si(l) 2.54 1.64 2.37"}, "doubts": ["Some of these results are doubtful; see the notes after them."], "notes_on_the_results": {"doubts": ["MoF4* moves an atom of the slab or the layer by 1.22 Å, so it doesn't simply lie on the face as that was cut.", "MoF4* on the clean face is 0.25 eV higher in rev-vdW-DF2 in the lowest pose found with no bond past the usual limit."]}, "run_times": ["a search for a fragment's layers with the learned potential PET-MAD (104 atoms): 2,033 s on 16 vCPUs (AMD EPYC).", "anneals by molecular dynamics, and relaxations with a learned potential, and not DFT (96 atoms): 96 s on one shared H100.", "relaxations with a learned potential, and not DFT, 2 runs (96 to 101 atoms): 3 to 29 s each on one shared H100.", "rev-vdW-DF2 relaxation of a slab in our DFT code, 9 runs (96 to 101 atoms): 106 to 698 s each on 16 vCPUs (AMD EPYC, Intel Xeon).", "rev-vdW-DF2 single point on a slab in our DFT code, with a search for lower electronic states, 4 runs (96 to 101 atoms): 51 to 830 s each on 16 vCPUs (AMD EPYC, Intel Xeon).", "a search for a fragment's poses with the learned potential PET-MAD (101 atoms): 1,909 s on 16 vCPUs (Intel Xeon).", "r²SCAN+rVV10 single point on a slab in our DFT code, with a search for lower electronic states, 2 runs (96 to 101 atoms): 214 to 280 s each on 16 vCPUs (AMD EPYC).", "optB88-vdW single point on a slab in our DFT code, with a search for lower electronic states, 2 runs (96 to 101 atoms): 88 to 197 s each on 16 vCPUs (AMD EPYC, Intel Xeon).", "RPBE single point on a slab in our DFT code, with a search for lower electronic states, 2 runs (96 to 101 atoms): 63 to 64 s each on 16 vCPUs (Intel Xeon).", "rev-vdW-DF2 single point on a slab in our DFT code, with a search for lower electronic states (101 atoms): 445 s on 32 vCPUs (Intel Xeon).", "rev-vdW-DF2 force constants of an adsorbate by finite differences in our DFT code (101 atoms): 624 s on 16 vCPUs (AMD EPYC)."]}